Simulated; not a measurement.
{"formula": "Ca2MnIrO6", "space_group": "C2/m", "property": "Mössbauer parameters", "of": {"nucleus": "193Ir"}, "method": {"name": "r²SCAN", "program": "dft", "known_error": "These runs use the DFT code's usual PAW data, as the ground state did."}, "notes": ["The hyperfine field rests on the calculated magnetic order, leaves out its orbital and dipolar parts, which can be as large, and isn't given as a value. It has hardly been tested at this nucleus, and may be several times off.", "Spin–orbit coupling is left out, which can move the gradients at and beside Ir. In our tests it moved some heavy elements' by next to nothing, and Bi's in Bi₂Se₃ by over half.", "The gradients are those of the magnetic state, whose order, uneven filling of the orbitals or slight distortion can give a site a gradient or an asymmetry that the structure's symmetry forbids.", "The gradient at Ir depends on how its open d shell is filled, which spin–orbit coupling, left out here, can change. In our tests on four salts of Fe with nearly degenerate d orbitals, the splittings were mostly 1.6 to 3 times too large.", "The remaining notes are on the crystal's structure and ground state.", "The magnetic orders were compared without spin–orbit coupling, which is strong on Ir, and can change which is lowest.", "r²SCAN+U can choose the wrong magnetic order, or give one to a crystal that really has none."], "caution": "The crystal's structure or ground state is in some doubt; see the notes after the results.", "structure": {"cell": {"a": 9.348, "b": 5.366, "c": 5.451, "beta": 125.35}, "sites": [["Ca", "4i", 0.2499, 0, 0.7374], ["Mn", "2a", 0, 0, 0], ["Ir", "2d", 0, 0.5, 0.5], ["O", "4i", 0.2436, 0, 0.1466], ["O", "8j", 0.0555, 0.2479, 0.3063]], "relaxed_in": "r²SCAN+U (U = 1.7 eV on Mn)", "starting_structure": "a calculated one from the Alexandria database"}, "values": {"sites": {"Ir": {"isomer_shift_mm_per_s": -0.74, "quadrupole_splitting_mm_per_s": -3.01, "Vzz_1e21_V_per_m2": -19.5, "asymmetry": 0.09, "Vzz_axis": "towards a neighbouring O", "contact_hyperfine_field_T": null}}}, "ground_state": {"method": "r²SCAN+U", "program": "dft", "energy_above_hull_meV_per_atom": 56, "magnetic_order": "ferrimagnetic"}, "notes_on_the_results": {"notes": ["The parameters are for atoms at rest. Velocities are for the γ ray of 73 keV. They are calculated without the U, on the structure and in the magnetic order that r²SCAN+U gave. The splitting has the sign of eQVzz, for the ground level's tabulated quadrupole moment Q of +751 mb (Stone, IAEA, INDC(NDS)-0833, 2021).", "At Ir the calculation gives a contact hyperfine field of +53.3 T, counted as positive along the crystal's net spin moment.", "By Löwdin's projections in the DFT code, Ir's d orbitals hold 6.92 electrons, and dxy + dx²−y² − (dxz + dyz)/2 − dz² is −0.41, with z along the axis of Vzz. These counts move charge from anions to cations, so they compare only between sites with like neighbours, and to about 0.03 electron. A positive imbalance makes Vzz more positive, but uneven p orbitals, which aren't counted, often outweigh it.", "The isomer shift is against Ir metal, from the density at the nucleus by a straight line that is fitted to the measured shifts of 7 sites. So few sites make the known error itself unsure, and five of them are complex ions, which we calculated in salts of our own choice.", "The remaining notes are on the crystal's structure and ground state.", "The crystal's relaxation began in space group P-1 with 10 atoms in the primitive cell, and ended within 0.03 Å of the higher symmetry of space group C2/m.", "Another structure of this formula, one from the Materials Project in space group P2_1/c, lies 27 meV per atom below the crystal.", "The electrons with a U may settle in several states, and this is the lowest that a search found in this cell.", "The crystal comes out as a metal with its U, which suits insulators: a U favours moments, and an order of charges or orbitals that would open a gap can be missed.", "We don't give the band gap with spin–orbit coupling, which is in doubt."]}, "run_times": {"this_property": ["r²SCAN single point with electric field gradients (10 atoms, 15×15×15 k-mesh, spin-polarised): 6.8 min on 16 vCPUs (Intel Xeon).", "r²SCAN single point with electric field gradients on a coarser k-mesh as a check (10 atoms, 12×12×12 k-mesh, spin-polarised): 3.5 min on 16 vCPUs (Intel Xeon).", "r²SCAN single point (10 atoms, 108 k-points, spin-polarised): 75 s on 4 vCPUs (Intel Xeon).", "r²SCAN single point, 2 runs (10 atoms, 9×9×9 k-mesh, spin-polarised): 72 s to 2.8 min each on 16 vCPUs.", "Together these used 3.9 vCPU-hours."]}}